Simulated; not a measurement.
{"formula": "Li4MnTaO6", "space_group": "C2", "property": "electric field gradients and quadrupole couplings", "method": {"name": "r²SCAN+U (U = 1.7 eV on Mn)", "program": "dft", "known_error": "In our tests on 74 crystals, none a known magnet or with a U, 83 quadrupole couplings lay typically 10% from the measured ones, but small ones can be far off, and in four salts with nearly degenerate d orbitals Fe's Mössbauer splittings were mostly 1.6 to 3 times too large."}, "notes": ["The gradients are for atoms at rest. Vzz is the tensor's principal value of largest size. A coupling is the size of eQVzz/h, for the isotope's tabulated quadrupole moment Q (Stone, IAEA, INDC(NDS)-0833, 2021). A site's number counts its element's sites in the structure's order.", "Spin–orbit coupling is left out, which can move the gradients at and beside Ta. In our tests it moved some heavy elements' by next to nothing, and Bi's in Bi₂Se₃ by over half.", "The gradients are those of the magnetic state, whose order, uneven filling of the orbitals or slight distortion can give a site a gradient or an asymmetry that the structure's symmetry forbids. Where it makes a site's atoms differ, the largest is given. An NQR line leaves out the hyperfine field of that order, which would split it.", "The remaining notes are on the crystal's structure and ground state.", "In our tests on oxides, the gap in r²SCAN with a U missed measured ones by 0.5 eV on average, and was about as often too wide as too narrow.", "r²SCAN+U can choose the wrong magnetic order, or give one to a crystal that really has none."], "caution": "The crystal's structure or ground state is in some doubt; see the notes after the results.", "values": {"sites": {"Li1": {"Vzz_1e21_V_per_m2": 0.039, "asymmetry": 0.22, "isotope": "7Li", "quadrupole_coupling_size_MHz": 0.038, "highest_NQR_line_MHz": 0.019}, "Li2": {"Vzz_1e21_V_per_m2": 0.09, "asymmetry": 0.43, "isotope": "7Li", "quadrupole_coupling_size_MHz": 0.087, "highest_NQR_line_MHz": 0.045}, "Li3": {"Vzz_1e21_V_per_m2": -0.12, "asymmetry": 0.42, "isotope": "7Li", "quadrupole_coupling_size_MHz": 0.116, "highest_NQR_line_MHz": 0.06}, "Li4": {"Vzz_1e21_V_per_m2": -0.061, "asymmetry": 0.19, "isotope": "7Li", "quadrupole_coupling_size_MHz": 0.059, "highest_NQR_line_MHz": 0.03}, "Mn": {"Vzz_1e21_V_per_m2": 5.92, "asymmetry": 0.11, "Vzz_axis": "towards a neighbouring O", "isotope": "55Mn", "quadrupole_coupling_size_MHz": 47.2, "highest_NQR_line_MHz": 14.1}, "Ta": {"Vzz_1e21_V_per_m2": -14.7, "asymmetry": 0.11, "isotope": "181Ta", "quadrupole_coupling_size_MHz": 1130, "highest_NQR_line_MHz": 242}, "O1": {"Vzz_1e21_V_per_m2": 2.77, "asymmetry": 0.73, "isotope": "17O", "quadrupole_coupling_size_MHz": 1.72, "highest_NQR_line_MHz": 0.475}, "O2": {"Vzz_1e21_V_per_m2": 2.1, "asymmetry": 0.43, "isotope": "17O", "quadrupole_coupling_size_MHz": 1.3, "highest_NQR_line_MHz": 0.377}, "O3": {"Vzz_1e21_V_per_m2": 4.63, "asymmetry": 0.29, "isotope": "17O", "quadrupole_coupling_size_MHz": 2.87, "highest_NQR_line_MHz": 0.846}}}, "structure": {"cell": {"a": 5.079, "b": 9.017, "c": 5.079, "beta": 108.01}, "sites": [["Li", "2a", 0, 0, 0], ["Li", "2a", 0, 0.3158, 0], ["Li", "2a", 0, 0.6671, 0], ["Li", "2b", 0, 0.1653, 0.5], ["Mn", "2b", 0, 0.8331, 0.5], ["Ta", "2b", 0, 0.5024, 0.5], ["O", "4c", 0.2378, 0.4877, 0.2601], ["O", "4c", 0.2314, 0.6554, 0.7375], ["O", "4c", 0.2438, 0.8395, 0.2802]], "relaxed_in": "r²SCAN+U (U = 1.7 eV on Mn)", "starting_structure": "a calculated one from the Open Quantum Materials Database"}, "ground_state": {"method": "r²SCAN+U", "program": "dft", "energy_above_hull_meV_per_atom": 32, "magnetic_order": "ferromagnetic", "kind_of_order_is_decided_in_this_method": false}, "notes_on_the_results": {"notes": ["By Löwdin's projections, Mn's d orbitals hold 5.08 electrons, and dxy + dx²−y² − (dxz + dyz)/2 − dz² is +0.44, with z along the axis of Vzz. These counts move charge from anions to cations, so they compare only between sites with like neighbours, and to about 0.03 electron. A positive imbalance makes Vzz more positive, but uneven p orbitals, which aren't counted, often outweigh it.", "The remaining notes are on the crystal's structure and ground state.", "The magnetic order is undecided, since the lowest states are too close to rank with confidence.", "The gap depends on the order: in r²SCAN+U and on the same k-points, another state, with opposed spins and no net moment, has a gap that is 0.23 eV wider.", "The electrons with a U may settle in several states, and this is the lowest that a search found in this cell."]}, "run_times": {"this_property": ["r²SCAN+U single point with electric field gradients (12 atoms, 384 k-points, spin-polarised): 34 s on 16 vCPUs (Intel Xeon).", "r²SCAN+U single point (12 atoms, 384 k-points, spin-polarised): 35 s on 16 vCPUs (Intel Xeon).", "Together these used 18 vCPU-minutes."]}}